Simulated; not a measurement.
{"formula": "La2Mg12Ag5", "space_group": "R-3m", "property": "electric field gradients and quadrupole couplings", "method": {"name": "r²SCAN", "program": "dft", "known_error": "In our tests on 74 crystals, 83 quadrupole couplings of various elements lay typically 10% from the measured ones, and within 25% four times in five, though small ones can be far off."}, "caution": "Some of these results are doubtful; see the notes after them.", "values": {"sites": null}, "structure": {"cell": {"a": 9.99, "c": 14.69}, "sites": [["La", "6c", 0, 0, 0.3397], ["Mg", "18f", 0.2905, 0, 0], ["Mg", "18h", 0.1586, 0.8414, 0.182], ["Ag", "6c", 0, 0, 0.099], ["Ag", "9d", 0.5, 0, 0.5]], "relaxed_in": "r²SCAN", "starting_structure": "a calculated one from the Alexandria database"}, "ground_state": {"method": "r²SCAN", "program": "dft", "energy_above_hull_meV_per_atom": 28, "magnetic_order": "none"}, "notes_on_the_results": {"notes": ["The gradients are for atoms at rest. Vzz is the tensor's principal value of largest size, in 10²¹ V/m², and η its asymmetry. C_Q is the size of eQVzz/h, for ¹³⁹La, which has spin 7/2 and Q = +206 mb (Stone, IAEA, INDC(NDS)-0833, 2021). A site's number counts its element's sites in the structure's order. None is given as a value, since a gradient at La didn't settle.", "The gradient at La didn't settle, since its Vzz of about −0.38 changes by 0.11 on a coarser mesh of k-points.", "Vzz at other sites: Mg1 −0.82 (with η = 0.92, so of unsure sign), Mg2 −0.61, Ag1 +1.03, Ag2 −5.02 (with η = 0.88, so of unsure sign).", "At another element's site that isn't called unsure, a coarser mesh of k-points may change the gradient by up to a quarter, or by 0.04 × 10²¹ V/m² where it is small."]}, "run_times": {"this_property": ["r²SCAN single point with electric field gradients, 2 runs (19 atoms): 17 s (200 k-points) and 28 s (500 k-points) on 16 vCPUs (Intel Xeon)."]}}